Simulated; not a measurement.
{"molecule": "SOCl2", "what": "The cross section and rate for the ionisation of thionyl chloride by electrons, with its polarisability, in the gas", "formula": "Cl2OS", "about": "Each species is calculated as one molecule in vacuum, in its lowest form found. Molecules are chosen to fill series, and some have never been made.", "series": ["The ions of MOCl2, in the gas", "The ions of S(O)X2, in the gas", "The ions of SOₙCl2, in the gas", "The ions of SOClₙ, in the gas"], "method": {"structure": "The lowest form found of the neutral, a singlet, from starts that the learned potential OrbMol-v2 proposed. It was relaxed in ωB97X-D3(BJ), in PySCF.", "cross_section": "The binary-encounter-Bethe (BEB) model of Kim and Rudd (Phys. Rev. A 50, 3954), a formula with no fitted constant, on the binding and kinetic energies of Hartree–Fock orbitals from PySCF 2.15.1. Those are in def2-TZVP. The level with the largest share (93%) of the orbital that ωB97X-D3(BJ)'s ion lacks is moved to ωB97M-V's vertical ionisation energy, as is any that lies above that, and the others keep Hartree–Fock's energies, which are often too deep. The rates depend strongly on those levels, so they're rougher than the peak. It's the total over all the ions that a collision gives, but leaves out excitation followed by autoionisation. Orbitals of like energies are listed together. Atoms beyond Ne have that basis uncontracted, and SBKJC core potentials, after Huo and Kim (Chem. Phys. Lett. 319, 576). Ionisation from those cores is left out.", "on_G₀W₀'s_levels": "The same sum, on ωB97X-D3(BJ)'s orbitals in that basis, with their binding energies from PySCF's G₀W₀ (density-fitted, by analytic continuation), and with no level moved. Each estimates a band of the photoelectron spectrum, without spin–orbit coupling, though beyond about 20 eV a real band often breaks up into satellites. Levels that DFT puts deeper than 40 eV only keep DFT's energies, and are marked so. A level's make-up is Löwdin's, in the free atoms' orbitals.", "dipole_and_polarisability": "ωB97M-V without its VV10 term, in PySCF, with all electrons in x2c-TZVPPall and diffuse functions. The polarisability is the electronic part alone, from the dipole in small static fields."}, "checks_against_measurements": ["On 13 measured peak cross sections of main-group molecules (etchants, CO2 and halides of Si, Ga, Ge and Sn), BEB on Hartree–Fock's levels is off by a mean of 1.54 Å² (20.6%), and it misses the limits that were set beforehand (20% in values, 50% in their differences, and 85% of those with the right sign). Its mean signed error is -9.8%, and its largest is 3.71 Å². Its differences between related molecules are 38% off, and 10 of the 11 that are clearly not zero have the right sign. On those 13, BEB on G₀W₀'s levels is off by 22.7%, and misses the limits too. On 7 more (alcohols, oxides of nitrogen and C2H2), which are too few to judge, the two are off by 12.5% and 20.6%, or 16.1% and 19.5% with a rough value for SiMe4.", "The rates, and the cross sections away from the peak, aren't checked.", "On 240 measured photoelectron bands up to 20 eV, of 50 small closed-shell molecules with no metal (matched in order), G₀W₀ is off by a mean of 0.24 eV (1.6%) and at most 1.0 eV, which passes the limit of 3% that was set beforehand. On 58 measured first bands of closed shells, many with heavy atoms, G₀W₀ is off by a mean of 0.15 eV (1.3%) and at most 0.5 eV, which passes the limit of 3% that was set beforehand. Radicals' aren't checked.", "On 16 measured polarisabilities (of hydrides, halides, three metallocenes and OsO4), ωB97M-V is off by a mean of 0.31 Å³ (3.6%), which passes the limit of 6% that was set beforehand, as do its trends. It had no case like this one, so this counts as unchecked."], "vertical_ionisation_energy_eV": {"ωB97M-V": 11.09, "PBE0-D3(BJ)": 11.03, "r²SCAN-D4": 10.94, "B2GP-PLYP-D3(BJ)": 11.27, "CCSD(T)": 11.18}, "Hartree–Fock_orbitals_[binding_eV,kinetic_eV,electrons]": [[11.9, 36.7, 2, "moved to the ionisation energy"], [12.9, 27.1, 2], [13.2, 33.6, 2], [13.7, 31.6, 2], [14.3, 36.7, 2], [14.7, 26.7, 2], [17.9, 41.5, 2], [18.4, 42.3, 2], [18.5, 30.6, 2], [24.3, 30.7, 2], [30.6, 15.2, 2], [32.2, 19.6, 2], [39.6, 58.1, 2], [560.6, 794.5, 2]], "BEB_cross_section_Å²": {"12 eV": 0.0853, "15 eV": 0.791, "20 eV": 2.83, "30 eV": 6.04, "50 eV": 8.92, "70 eV": 9.68, "100 eV": 9.56, "200 eV": 7.7, "500 eV": 4.55, "1000 eV": 2.76}, "its_peak": {"eV": 80, "Å²": 9.73}, "BEB_rate_coefficient_for_Maxwellian_electrons_m³_per_s": {"kT = 2 eV": {"value": 1.1e-16, "with_the_methods'_highest_and_lowest_ionisation_energies": [1.1e-16, 1.2e-16]}, "kT = 3 eV": {"value": 1.2e-15, "with_the_methods'_highest_and_lowest_ionisation_energies": [1.2e-15, 1.2e-15]}, "kT = 5 eV": {"value": 9.7e-15, "with_the_methods'_highest_and_lowest_ionisation_energies": [9.6e-15, 9.9e-15]}, "kT = 10 eV": {"value": 5.9e-14, "with_the_methods'_highest_and_lowest_ionisation_energies": [5.8e-14, 5.9e-14]}}, "on_G₀W₀'s_levels": {"G₀W₀_levels_[binding_eV,kinetic_eV,electrons,make-up]": [[11.2, 39.7, 2, "40% Cl 3p, 31% O 2p"], [12.0, 29.6, 2, "91% Cl 3p"], [12.3, 32.1, 2, "83% Cl 3p"], [12.7, 33.2, 2, "77% Cl 3p, 21% O 2p"], [13.3, 38.7, 2, "58% Cl 3p, 38% O 2p"], [13.5, 26.7, 2, "86% Cl 3p"], [16.2, 46.2, 2, "48% O 2p, 26% S 3p"], [16.7, 37.4, 2, "36% O 2p, 31% S 3p"], [17.0, 28.7, 2, "35% Cl 3p, 33% S 3p"], [21.5, 30.7, 2, "31% S 3s, 28% Cl 3s"], [26.2, 15.3, 2, "87% Cl 3s"], [27.5, 22.0, 2, "61% Cl 3s"], [33.8, 55.3, 2, "53% O 2s, 25% S 3s"], [524.2, 793.8, 2, "100% O 1s", "DFT's"]], "BEB_cross_section_Å²": {"12 eV": 0.0685, "15 eV": 1.2, "20 eV": 3.62, "30 eV": 7.21, "50 eV": 10.3, "70 eV": 11.0, "100 eV": 10.8, "200 eV": 8.58, "500 eV": 5.03, "1000 eV": 3.04}, "its_peak": {"eV": 76, "Å²": 11.1}, "BEB_rate_coefficient_for_Maxwellian_electrons_m³_per_s": {"kT = 2 eV": 1.5e-16, "kT = 3 eV": 1.6e-15, "kT = 5 eV": 1.2e-14, "kT = 10 eV": 7.1e-14}, "agreement": "Its first level, at 11.21 eV, is 1% above ωB97M-V's vertical ionisation energy. Its peak is 14% above that on Hartree–Fock's levels, and its rate at kT = 3 eV is 33% above theirs."}, "in_ωB97M-V": {"dipole_moment_D": 1.52, "mean_polarisability_Å³": 8.51}, "atoms_in_ωB97X-D3(BJ)_Å": "S 0.000 0.000 0.000; O -0.839 0.779 0.863; Cl 0.059 0.956 -1.824; Cl 1.953 0.371 0.542", "run_times": ["ωB97X-D3(BJ) relaxations of a neutral species, with its vibrations, and its single points in four functionals and with spin–orbit coupling, and its ions at that structure, its Hartree–Fock orbitals and its dipole in small fields, in PySCF (4 atoms): 117 s on 4 vCPUs (AMD EPYC).", "ωB97X-D3(BJ) single points of a neutral and its cation, with the neutral's Hartree–Fock orbitals and G0W0 levels, in PySCF (4 atoms): 34 s on 4 vCPUs (AMD EPYC)."]}